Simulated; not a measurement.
{"material": "amorphous SiO₂/largely crystalline HfO₂ with an oxide layer of P", "family": "dipole layers between amorphous silica and largely crystalline hafnia", "design": {"dopant": "P", "codopant": null, "share": 50}, "added_cations_1e14_per_cm2": {"P": 7.26}, "method": "Learned potentials made this structure. NEP89 quenched the two films, and PET-MAD relaxed them, and then, with every mass set to 25 u, melted the middle of the stack at 5000 K, held it at 3200 K for 4.5 ps, cooled it to 1400 K in 9 ps and then to 100 K, and relaxed it. r²SCAN at 500 eV (PAW, Γ point, dipole correction) then relaxed it for up to 12 steps, towards 0.12 eV/Å. Atoms tagged 0 stayed where the potentials put them, and those tagged 2 moved as one body. The undoped stacks' and crystalline oxides' values were calculated beforehand in the DFT code, with the same PAW files. A threshold shift is the vacuum step of a blank, which is the same stack with a layer of HfO₂, less this stack's. In trials with P alone, no chain of bonds joined the silica to the hafnia in 3 of 16 cells. The shift of such a cell is that of two separate faces with the oxide between them, and not of a bonded gate stack.", "check_against_measurements": "This method missed its check: for six elements, differences between mean shifts were 0.32 V off, where 0.25 was allowed and predicting no change gives 0.44. That supports a large change's direction, and not its size. The other quantities are unchecked. No measured shift was compared for P.", "limits": "There is no silicon channel, gate metal or fixed charge, and the layer was put at the interface by hand. The potentials have no explicit long-range electrostatics. PET-MAD's energies favour large dipoles more than r²SCAN's do, so it probably exaggerates differences between layers. The slab's free faces can set its gap. The melt's height is fixed by an assumed volume for each oxide, which the added thickness mostly repeats.", "note": "This is one small glass. Its step scatters from glass to glass by 0.6 to 1.2 V, depending on the layer, so only the mean of many is a prediction. A state's shares are as the DFT code divides it among the atoms, and another division would give other shares.", "zero_of_the_shifts": "The blank only adds HfO₂ to HfO₂, which should shift nothing, yet its vacuum step lies 0.26 ± 0.05 V from that of the stack with no layer, for an unknown cause. So the zero of these shifts is unsure by about that much, and those from the blank were mostly more negative than the measured ones.", "threshold_shift_of_all_cells_V": {"mean": -0.386, "standard_error": 0.126, "cells": 123, "mean_from_the_stack_with_no_layer": -0.117}, "r2SCAN": {"vacuum_step_hafnia_less_silica_eV": -0.843, "slab_gap_eV": 4.499, "highest_filled_state_shares": {"O": 0.95, "Si": 0.0, "Hf": 0.05, "P": 0.0}, "lowest_empty_state_shares": {"O": 0.39, "Si": 0.0, "Hf": 0.61, "P": 0.0}, "threshold_shift_V": -0.173, "largest_force_left_eV_per_angstrom": 0.321, "dopants": {"P": {"effective_coordination_number": 3.84, "oxygen_bond_angstrom": 1.535, "share_of_its_oxygens_on_Si": 0.19, "share_of_its_oxygens_on_Hf": 0.52}}, "Si_O_Si_bridges": 45, "oxygens_on_one_Si": 6, "O_O_bonds": 0}, "structure_from_the_learned_potentials": {"cell_angstrom": [10.5, 10.5, 31.0], "elements": "O Si O O O Si Si Si Si O O Si O O O O Si O O O O O O Si O Si O O O O O Si O O O O Si O O Si O O Si O Si Si O O O Si Si Si Si O Si Si O Si O O O Si Si O O O O O O O O O O Hf O O O Hf Hf Hf O O O Hf O O O O Hf Hf Hf Hf O Hf Hf O O O O O Hf Hf O O O Hf Hf Hf O O O O O O O Hf O O O O O O O Hf O O Hf Hf Hf O O Hf O O O O Hf O O O O O O Hf O O P O O O O P O P P P O O O O O O O O O O O P O P P O", "tags": "1001110111111100000110001101011101111010101110000101000111010000011100012222111221212111111121221122212122212222111211122112121221112211221122121111111111111111111111111111", "positions_angstrom": [[7.372, 7.547, 16.71], [4.524, 10.298, 6.162], [1.972, 4.996, 6.708], [4.617, 10.367, 12.041], [2.009, 3.777, 10.767], [3.724, 0.995, 11.22], [3.104, 3.962, 7.278], [9.49, 5.954, 12.244], [5.567, 9.128, 11.518], [0.956, 8.085, 10.849], [8.248, 5.727, 13.213], [1.326, 7.392, 12.28], [2.218, 8.287, 13.278], [7.726, 3.67, 11.056], [4.598, 0.019, 7.8], [3.506, 0.895, 5.499], [0.924, 6.164, 7.173], [7.426, 4.479, 6.555], [9.435, 8.549, 8.872], [10.324, 4.552, 12.103], [7.115, 9.442, 11.924], [1.912, 10.171, 7.104], [0.801, 6.593, 8.742], [9.848, 1.529, 6.506], [10.45, 7.0, 13.033], [7.066, 4.901, 13.996], [3.828, 8.836, 5.938], [8.718, 1.408, 12.42], [4.62, 3.964, 6.611], [3.316, 1.944, 14.542], [4.357, 5.066, 11.068], [10.36, 7.481, 9.755], [3.237, 8.404, 8.456], [6.587, 1.446, 11.465], [5.758, 5.466, 13.2], [2.071, 5.954, 12.15], [2.356, 8.784, 14.786], [7.57, 10.186, 7.755], [7.19, 3.312, 13.593], [2.565, 8.672, 6.982], [9.557, 9.468, 13.559], [9.697, 3.078, 6.913], [7.549, 2.564, 12.212], [5.14, 7.613, 11.932], [5.505, 6.029, 11.692], [2.15, 1.126, 6.382], [9.974, 0.565, 7.819], [9.91, 5.659, 6.789], [6.497, 2.114, 7.142], [3.546, 3.942, 10.243], [7.138, 0.727, 6.572], [7.841, 0.345, 11.501], [8.919, 4.444, 7.261], [8.658, 4.427, 8.879], [4.135, 9.626, 9.085], [7.309, 4.596, 9.807], [5.43, 9.141, 9.893], [1.431, 4.461, 12.088], [6.092, 4.233, 8.757], [0.904, 9.269, 15.367], [2.488, 2.455, 7.278], [8.942, 10.105, 8.637], [6.124, 3.7, 7.214], [1.508, 7.546, 6.499], [8.492, 1.073, 5.727], [6.728, 5.922, 10.593], [8.65, 0.161, 10.121], [9.368, 6.573, 10.716], [3.309, 4.565, 8.743], [6.03, 0.002, 5.626], [0.724, 1.404, 5.649], [4.181, 2.445, 10.567], [3.607, 2.742, 23.683], [5.357, 3.859, 23.965], [0.11, 5.269, 23.483], [5.35, 5.23, 25.433], [2.088, 6.538, 21.405], [6.902, 0.158, 21.415], [7.112, 5.36, 21.279], [7.11, 1.276, 25.074], [7.108, 0.019, 23.492], [10.447, 4.161, 19.76], [1.856, 10.479, 25.446], [7.29, 5.604, 17.576], [7.104, 7.993, 23.675], [5.393, 9.251, 21.766], [8.654, 6.722, 21.63], [5.261, 10.123, 18.75], [1.693, 8.051, 20.165], [5.436, 8.32, 19.698], [10.463, 5.41, 21.399], [1.688, 2.64, 20.116], [3.595, 5.27, 23.483], [8.903, 8.103, 20.157], [8.86, 3.857, 23.967], [8.854, 5.232, 25.434], [3.87, 3.214, 17.36], [5.41, 4.221, 21.855], [8.862, 10.48, 25.444], [5.357, 10.48, 25.447], [5.354, 9.11, 23.974], [3.659, 0.186, 21.289], [3.604, 0.018, 23.49], [3.349, 4.524, 19.429], [0.109, 2.742, 23.685], [3.6, 6.521, 25.068], [1.858, 3.86, 23.971], [4.621, 1.25, 18.022], [0.109, 0.02, 23.486], [0.103, 7.994, 23.678], [5.361, 2.422, 25.494], [1.85, 7.673, 25.498], [8.806, 4.226, 21.87], [4.564, 7.591, 17.834], [3.507, 8.943, 20.074], [3.608, 1.273, 25.074], [7.802, 1.728, 20.397], [8.89, 9.621, 21.821], [5.288, 1.282, 21.441], [1.86, 2.422, 25.501], [5.355, 7.67, 25.496], [0.025, 6.795, 19.98], [7.238, 9.262, 19.948], [7.102, 6.523, 25.063], [1.802, 4.025, 21.697], [7.1, 5.268, 23.479], [3.709, 5.305, 21.39], [8.855, 9.11, 23.97], [0.109, 1.271, 25.074], [8.909, 2.632, 18.341], [7.078, 5.08, 15.599], [0.247, 0.161, 21.417], [7.111, 2.744, 23.68], [8.85, 7.672, 25.495], [2.927, 0.678, 16.803], [5.158, 6.577, 20.877], [1.853, 9.11, 23.971], [3.603, 7.993, 23.684], [3.446, 9.974, 14.68], [1.799, 9.318, 21.866], [1.854, 5.23, 25.445], [8.858, 2.423, 25.501], [0.078, 1.589, 20.111], [0.103, 6.524, 25.068], [0.126, 9.316, 19.942], [2.508, 1.358, 12.259], [10.039, 3.787, 18.303], [9.599, 7.611, 15.517], [2.043, 7.615, 18.131], [1.928, 3.54, 13.357], [2.0, 1.341, 21.685], [3.215, 7.205, 17.292], [5.153, 0.961, 15.912], [3.986, 4.54, 18.007], [8.726, 8.212, 16.728], [3.715, 0.767, 15.515], [6.451, 2.211, 18.303], [7.294, 6.719, 19.368], [0.855, 1.334, 14.177], [8.924, 9.684, 16.08], [3.17, 5.615, 17.14], [7.377, 4.128, 19.552], [9.252, 4.945, 17.652], [2.977, 7.664, 15.813], [5.412, 5.055, 18.047], [0.802, 3.227, 17.755], [3.192, 0.096, 9.984], [2.006, 1.995, 13.595], [3.271, 1.474, 19.537], [9.915, 9.102, 14.908], [7.583, 2.628, 19.209], [9.362, 8.163, 18.06]]}, "structure_after_r2SCAN": {"cell_angstrom": [10.5, 10.5, 31.0], "elements": "O Si O O O Si Si Si Si O O Si O O O O Si O O O O O O Si O Si O O O O O Si O O O O Si O O Si O O Si O Si Si O O O Si Si Si Si O Si Si O Si O O O Si Si O O O O O O O O O O Hf O O O Hf Hf Hf O O O Hf O O O O Hf Hf Hf Hf O Hf Hf O O O O O Hf Hf O O O Hf Hf Hf O O O O O O O Hf O O O O O O O Hf O O Hf Hf Hf O O Hf O O O O Hf O O O O O O Hf O O P O O O O P O P P P O O O O O O O O O O O P O P P O", "tags": "1001110111111100000110001101011101111010101110000101000111010000011100012222111221212111111121221122212122212222111211122112121221112211221122121111111111111111111111111111", "positions_angstrom": [[7.337, 7.903, 16.416], [4.524, 10.298, 6.162], [1.972, 4.996, 6.708], [4.65, 10.456, 12.012], [2.007, 3.914, 10.77], [3.717, 1.051, 11.197], [3.104, 3.962, 7.278], [9.553, 6.067, 12.265], [5.602, 9.211, 11.504], [0.956, 8.204, 10.745], [8.285, 5.861, 13.192], [1.354, 7.575, 12.184], [2.247, 8.59, 13.058], [7.741, 3.797, 11.08], [4.598, 0.019, 7.8], [3.506, 0.895, 5.499], [0.924, 6.164, 7.173], [7.426, 4.479, 6.555], [9.435, 8.549, 8.872], [10.413, 4.68, 12.21], [7.138, 9.546, 11.924], [1.912, 10.171, 7.104], [0.801, 6.593, 8.742], [9.848, 1.529, 6.506], [10.508, 7.168, 12.982], [7.091, 5.018, 13.937], [3.828, 8.836, 5.938], [8.772, 1.519, 12.389], [4.62, 3.964, 6.611], [3.499, 2.164, 14.463], [4.367, 5.141, 11.029], [10.369, 7.504, 9.729], [3.237, 8.404, 8.456], [6.633, 1.552, 11.462], [5.794, 5.516, 13.1], [2.134, 6.153, 12.106], [2.359, 9.084, 14.566], [7.57, 10.186, 7.755], [7.273, 3.419, 13.598], [2.565, 8.672, 6.982], [9.707, 9.673, 13.215], [9.697, 3.078, 6.913], [7.599, 2.666, 12.213], [5.175, 7.695, 11.915], [5.519, 6.115, 11.623], [2.15, 1.126, 6.382], [9.974, 0.565, 7.819], [9.91, 5.659, 6.789], [6.497, 2.114, 7.142], [3.546, 4.0, 10.243], [7.138, 0.727, 6.572], [7.886, 0.44, 11.496], [8.919, 4.444, 7.261], [8.658, 4.427, 8.879], [4.135, 9.626, 9.085], [7.307, 4.65, 9.788], [5.45, 9.186, 9.882], [1.516, 4.65, 12.096], [6.092, 4.233, 8.757], [0.91, 9.569, 15.135], [2.488, 2.455, 7.278], [8.942, 10.105, 8.637], [6.124, 3.7, 7.214], [1.508, 7.546, 6.499], [8.492, 1.073, 5.727], [6.726, 6.015, 10.506], [8.663, 0.202, 10.107], [9.411, 6.599, 10.713], [3.309, 4.565, 8.743], [6.03, 0.002, 5.626], [0.724, 1.404, 5.649], [4.159, 2.495, 10.53], [3.576, 3.224, 23.362], [5.326, 4.341, 23.643], [0.079, 5.751, 23.161], [5.319, 5.712, 25.112], [2.061, 7.018, 21.086], [6.815, 0.621, 21.029], [7.149, 5.79, 20.986], [7.079, 1.758, 24.752], [7.076, 0.501, 23.171], [10.501, 4.629, 19.416], [1.825, 10.962, 25.124], [7.293, 5.993, 17.407], [7.073, 8.475, 23.354], [5.335, 9.69, 21.473], [8.679, 7.18, 21.363], [5.312, 10.96, 19.188], [1.666, 8.533, 19.855], [5.35, 8.775, 19.495], [10.469, 5.893, 21.077], [1.664, 3.127, 19.865], [3.564, 5.752, 23.161], [8.887, 8.566, 19.883], [8.83, 4.34, 23.646], [8.823, 5.715, 25.113], [3.992, 3.619, 17.113], [5.399, 4.732, 21.51], [8.831, 10.962, 25.123], [5.326, 10.963, 25.126], [5.324, 9.593, 23.653], [3.7, 0.715, 20.958], [3.573, 0.5, 23.169], [3.267, 4.925, 19.151], [0.078, 3.225, 23.364], [3.57, 7.003, 24.747], [1.826, 4.342, 23.65], [4.684, 1.744, 17.865], [0.078, 0.502, 23.165], [0.072, 8.476, 23.356], [5.33, 2.905, 25.172], [1.818, 8.155, 25.176], [8.798, 4.673, 21.526], [4.561, 8.097, 17.54], [3.443, 9.47, 19.653], [3.577, 1.756, 24.752], [7.818, 2.143, 20.029], [8.833, 10.101, 21.481], [5.274, 1.798, 21.414], [1.829, 2.905, 25.18], [5.324, 8.152, 25.174], [0.005, 7.265, 19.659], [7.195, 9.618, 19.594], [7.071, 7.005, 24.742], [1.773, 4.519, 21.414], [7.069, 5.751, 23.157], [3.668, 5.773, 21.098], [8.824, 9.593, 23.649], [0.078, 1.754, 24.753], [8.981, 3.096, 17.984], [7.022, 5.284, 15.514], [0.218, 0.631, 21.095], [7.08, 3.226, 23.359], [8.82, 8.155, 25.173], [3.032, 0.953, 16.712], [5.052, 7.088, 20.555], [1.822, 9.593, 23.65], [3.572, 8.476, 23.362], [3.5, 10.225, 14.566], [1.781, 9.794, 21.537], [1.823, 5.713, 25.123], [8.827, 2.906, 25.179], [0.07, 2.059, 19.788], [0.072, 7.007, 24.746], [0.1, 9.787, 19.621], [2.545, 1.475, 12.268], [10.097, 4.282, 17.949], [9.593, 7.928, 15.278], [2.047, 7.929, 17.865], [2.138, 3.76, 13.324], [1.982, 1.82, 21.378], [3.235, 7.575, 17.033], [5.28, 1.095, 15.842], [4.013, 4.944, 17.792], [8.678, 8.588, 16.426], [3.839, 0.967, 15.432], [6.537, 2.658, 17.92], [7.319, 7.09, 19.15], [0.982, 1.652, 14.236], [8.876, 10.018, 15.668], [3.263, 5.992, 16.863], [7.438, 4.544, 19.221], [9.281, 5.444, 17.356], [2.968, 7.939, 15.543], [5.401, 5.507, 17.963], [0.83, 3.764, 17.328], [3.192, 0.109, 9.985], [2.145, 2.224, 13.586], [3.289, 2.066, 19.271], [9.941, 9.381, 14.611], [7.663, 3.058, 18.847], [9.295, 8.652, 17.762]]}, "run_times": ["melt and quench of 2 cells with the learned potential PET-MAD, 64 runs (172 atoms): 2,562 to 6,478 s each on 4 vCPUs (AMD EPYC, Intel Xeon).", "r²SCAN relaxation, 127 runs (172 atoms): 106 to 929 s each on 16 vCPUs (AMD EPYC, Intel Xeon).", "HSE06 single point, 4 runs (172 atoms): 365 to 768 s each on 16 vCPUs (AMD EPYC, Intel Xeon)."]}